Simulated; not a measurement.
{"formula": "Y2Hf4In3N3", "space_group": "C2/c", "property": "plasma frequency and Fermi velocity", "method": {"name": "r²SCAN", "program": "The DFT code and BoltzTraP2 26.3.1", "known_error": "In our tests on 28 metals, its plasma frequencies missed the measured ones by 13% in the median and were mostly too high, most of all in the magnets Fe and FeSn, at 1.7 and 2.6 times the measured."}, "notes": ["BoltzTraP2 interpolated the bands from 2736 irreducible k-points. The sums over the Fermi surface are at 300 K, without spin–orbit coupling. The plasma frequency is Drude's, unscreened. All electrons are taken to have one mean free path λ, which isn't calculated. Correlations that make electrons heavier are left out."], "values": {"plasma_frequency_eV": 2.95, "rms_fermi_velocity_1e5_m_per_s": 4.31, "resistivity_times_mean_free_path_1e-16_ohm_m2": 26.4, "lowest_plasma_frequency_eV": 1.55, "highest_plasma_frequency_eV": 3.61, "resistivity_times_mean_free_path_along_best_axis_1e-16_ohm_m2": 18.4, "resistivity_times_mean_free_path_along_worst_axis_1e-16_ohm_m2": 73.8}, "structure": {"cell": {"a": 10.117, "b": 5.84, "c": 14.993, "beta": 103.06}, "sites": [["Y", "8f", 0.0467, 0.0806, 0.9], ["Hf", "8f", 0.1086, 0.4073, 0.0768], ["Hf", "8f", 0.229, 0.4209, 0.4232], ["In", "4e", 0, 0.4948, 0.25], ["In", "8f", 0.2116, 0.1273, 0.2515], ["N", "4c", 0.25, 0.25, 0], ["N", "8f", 0.0865, 0.2591, 0.5]], "relaxed_in": "r²SCAN", "starting_structure": "a calculated one from the Open Quantum Materials Database"}, "ground_state": {"method": "r²SCAN", "program": "dft", "energy_above_hull_meV_per_atom": 60, "magnetic_order": "none"}, "notes_on_the_results": {"notes": ["The plasma frequency is 3.61 eV along a, 3.26 along b and 1.55 normal to the ab plane, with a root mean square of 2.95. On their own k-mesh, these sums have 0.32 states per eV and atom at the Fermi level.", "The resistivity times λ is 18.4 × 10⁻¹⁶ Ω m² along a, 21.9 along b and 73.8 normal to the ab plane, with a harmonic mean of 26.4."]}, "run_times": {"this_property": ["r²SCAN single point with band energies, 11 runs (24 atoms, 120 k-points): from 48 s (bands at 57 k-points) to 7.8 min (bands at 1,025 k-points) on 16 vCPUs (Intel Xeon), summing to 35 min.", "BoltzTraP2, band interpolation and Boltzmann transport, 5 runs (24 atoms, 8 bands): from 3 s (57 irreducible k-points) to 33 s (2,736 irreducible k-points) on 4 vCPUs (Intel Xeon), summing to 48 s.", "Together these used 9.5 vCPU-hours."]}}